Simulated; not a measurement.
{"formula": "RhSe2", "space_group": "Pa-3", "property": "orbital make-up of the electronic states", "method": {"name": "r²SCAN, with Löwdin's projections of the states", "program": "our DFT code", "known_error": "In our tests on 61 crystals, our DFT code and VASP agreed within 0.05 eV on a centre and 1 point on a share nine times in ten, but another choice of orbitals often changes a share by 10 to 60% of itself, and typically moves a centre by 0.1 eV, or by 0.3 for an early metal's d and 0.7 for a metal's p."}, "notes": ["Our DFT code projects the states on free atoms' orbitals, made orthogonal by Löwdin's method, and our own script averages over energy, so counts and shares are approximate.", "A shell's centre is the mean energy of the middle 80% of its filled states, over all its element's atoms, and its marks are the means around their 10% and 90% points. Its count includes its share of the bonds, so a formally empty shell has one too.", "Energies are from the Fermi level, and states are counted down to −12 eV, or −17 for Se 4p. A shell may have gaps between its marks, so its centre is a mean and needn't be a level. Weight in a distant band can pull a mark far out, and the centre too.", "Densities of states are of both spins, and are converged to about 5%, except beside narrow peaks and in dips. Those at the Fermi level are averaged over about 0.1 eV, so beside a steep edge they take in its tail.", "The rest of the states lies in shells that aren't named, such as most elements' outer s, or in no orbital, as between the atoms. Most metals' empty p shells aren't projected on, so their neighbours' counts and shares take in part of that weight.", "These states are calculated without spin–orbit coupling, which would split Se 4p.", "The remaining notes are on the crystal's structure and ground state.", "A real form can lie above another if it is made at high pressure or temperature. DFT can also misrank two forms, as r²SCAN puts rutile above anatase, and hcp Co above bcc."], "caution": "The crystal's structure or ground state is in some doubt; see the notes after the results.", "values": {"filled_shells": {"Rh 4d": {"electrons_per_atom": 8.1, "centre_eV": -3.33, "lower_mark_eV": -5.9, "upper_mark_eV": -1.7}, "Se 4p": {"electrons_per_atom": 4.1, "centre_eV": -4.92, "lower_mark_eV": -7.1, "upper_mark_eV": -2.1}}, "states_at_the_fermi_level_per_eV_per_atom": 0.74, "mean_states_per_eV_per_atom_in_ranges_from_the_fermi_level": {"−1.5 to 0 eV": 0.22, "−0.3 to 0 eV": 0.64, "0 to 0.3 eV": 0.78, "0 to 1.5 eV": 0.72}, "shares_at_the_fermi_level_percent": {"Rh 4d": 45, "Se 4p": 44, "the rest": 11}, "states_at_the_fermi_level_per_eV_per_atom_of_its_element": {"Rh 4d": 1.01, "Se 4p": 0.49}}, "structure": {"cell": {"a": 6.049}, "sites": [["Rh", "4a", 0, 0, 0], ["Se", "8c", 0.3778, 0.3778, 0.3778]], "relaxed_in": "r²SCAN", "starting_structure": "a calculated one from the Materials Project"}, "ground_state": {"method": "r²SCAN", "program": "our DFT code", "energy_above_hull_meV_per_atom": 62, "magnetic_order": "none"}, "notes_on_the_results": {"notes": ["Within 1.5 eV of the Fermi level the density of states, per eV and atom and averaged over about 0.1 eV, is highest (0.91) at +1.00 eV. Unaveraged, it is under 0.002, as in a gap or a very light band, from about −1.88 to −0.88 eV.", "The remaining notes are on the crystal's structure and ground state.", "The crystal lies 62 meV per atom above another structure of this formula, one from the Materials Project in space group Pnma."]}, "run_times": {"this_property": ["Our DFT code, r²SCAN single point with density of states (12 atoms, 6×6×6 k-mesh, 11×11×11 k-mesh for the density of states): 12 s on 16 vCPUs (AMD EPYC)."]}}